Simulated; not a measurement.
{"formula": "CsPm(SeO4)2", "space_group": "P-3", "property": "effective masses", "method": {"name": "r²SCAN without spin–orbit coupling or phonons, as the bare bands' conductivity masses, averaged over each edge's carriers at 300 K", "program": "Our DFT code and BoltzTraP2 26.3.1"}, "notes": ["A carrier's mass is the harmonic mean over directions.", "The distance to the next band is the least at one k-point, among the states within 0.1 eV of the edge.", "Real 4f levels, which are left out, can lie within the gap, and then take the place of a band edge.", "The remaining notes are on the crystal's structure and ground state.", "Pm is calculated as trivalent, with its 4f electrons held in the core, so their moment and levels are left out. Its PAW file is pslibrary's, regenerated with an added f projector that was set by agreement with VASP.", "The gap in r²SCAN is usually too narrow, but the 4f levels that are left out, above all Pr's and Tb's, can really lie inside a wide gap, and make the real one narrower still."], "caution": "Some of these results are doubtful; see the notes after them.", "values": {"electron_mass_mₑ": 0.63, "electron_masses_by_direction_mₑ": {"in the ab plane": 0.6, "along c": 0.7}, "electron_density_of_states_mass_mₑ": 0.62, "effective_density_of_conduction_states_at_300_K_per_cm3": 1.2e+19, "conduction_bottom_at": "Γ", "distance_to_the_next_conduction_band_eV": 1.11, "hole_mass_mₑ": 7.2, "hole_masses_by_direction_mₑ": {"in the ab plane": 6.6, "along c": 8.9}, "hole_density_of_states_mass_mₑ": 11, "effective_density_of_valence_states_at_300_K_per_cm3": 9.7e+20, "valence_top_at": "Γ", "distance_to_the_next_valence_band_eV": 0.0}, "structure": {"cell": {"a": 5.552, "c": 8.979}, "sites": [["Cs", "1a", 0, 0, 0], ["Pm", "1b", 0, 0, 0.5], ["Se", "2d", "1/3", "2/3", 0.2743], ["O", "2d", "1/3", "2/3", 0.0944], ["O", "6g", 0.0878, 0.3646, 0.3396]], "relaxed_in": "r²SCAN", "starting_structure": "a calculated one from the Alexandria database"}, "ground_state": {"method": "r²SCAN", "program": "our DFT code", "energy_above_hull_meV_per_atom": 0, "magnetic_order_without_4f_moments": "none"}, "notes_on_the_results": {"notes": ["Two bands meet at the valence top, to within 5 meV."], "on_the_method": {"known_error": "We have no test on bands as narrow as its holes', whose masses depend strongly on the functional, and whose real carriers often hop as small polarons."}}, "run_times": {"this_property": ["Our DFT code, r²SCAN single point with band energies (12 atoms, 48 k-points, bands at 52 k-points): 17 s on 4 vCPUs (Intel Xeon).", "Our DFT code, r²SCAN single point with band energies, 4 runs (12 atoms, 48 k-points): from 8 s (bands at 116 k-points) to 17 s (bands at 320 k-points) on 16 vCPUs (Intel Xeon), summing to 51 s.", "BoltzTraP2, band interpolation and Boltzmann transport (12 atoms, 7 bands, 424 irreducible k-points): 10 s on 4 vCPUs (AMD EPYC).", "Together these used 15 vCPU-minutes."]}}